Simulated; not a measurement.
{"material": "amorphous SiO₂/largely crystalline HfO₂ with an oxide layer of 50% Tm and 50% Y", "family": "dipole layers between amorphous silica and largely crystalline hafnia", "design": {"dopant": "Y", "codopant": "Tm", "share": 50}, "added_cations_1e14_per_cm2": {"Tm": 3.63, "Y": 3.63}, "method": "Learned potentials made this structure. NEP89 quenched the two films, and PET-MAD relaxed them, and then, with every mass set to 25 u, melted the middle of the stack at 5000 K, held it at 3200 K for 4.5 ps, cooled it to 1400 K in 9 ps and then to 100 K, and relaxed it. r²SCAN in our DFT code at 500 eV (PAW, Γ point, dipole correction) then relaxed it for up to 12 steps, towards 0.12 eV/Å. Atoms tagged 0 stayed where the potentials put them, and those tagged 2 moved as one body. The undoped stacks' and crystalline oxides' values were calculated beforehand in our DFT code, with the same PAW files. A threshold shift is the vacuum step of a blank, which is the same stack with a layer of HfO₂, less this stack's. The learned potential is poor for open 4f shells, so it melted Lu in place of Tm, and only the DFT relaxation tells the two apart. There Tm is trivalent, with its 4f electrons held in the core, so their levels are left out of the gap.", "check_against_measurements": "This method missed its check: for six elements, differences between mean shifts were 0.32 V off, where 0.25 was allowed and predicting no change gives 0.44. That supports a large change's direction, and not its size. The other quantities are unchecked. No measured shift was compared for Tm. Measured with Y alone, in other stacks: −0.14 V for 0.1 nm of its oxide, and −0.22 V for 0.7 nm (Zheng et al., IEEE Transactions on Electron Devices, 2022).", "limits": "There is no silicon channel, gate metal or fixed charge, and the layer was put at the interface by hand. The potentials have no explicit long-range electrostatics. PET-MAD's energies favour large dipoles more than r²SCAN's do, so it probably exaggerates differences between layers. The slab's free faces can set its gap. The melt's height is fixed by an assumed volume for each oxide, which the added thickness mostly repeats.", "note": "This is one small glass. Its step scatters from glass to glass by 0.6 to 1.2 V, depending on the layer, so only the mean of many is a prediction. A state's shares are as our DFT code divides it among the atoms, and another division would give other shares.", "caution": "Some of these results are doubtful; see the notes after them.", "zero_of_the_shifts": "The blank only adds HfO₂ to HfO₂, which should shift nothing, yet its vacuum step lies 0.26 ± 0.05 V from that of the stack with no layer, for an unknown cause. So the zero of these shifts is unsure by about that much, and those from the blank were mostly more negative than the measured ones.", "threshold_shift_of_all_cells_V": {"mean": -0.305, "standard_error": 0.077, "cells": 127, "mean_from_the_stack_with_no_layer": -0.043}, "r2SCAN": {"vacuum_step_hafnia_less_silica_eV": -1.681, "slab_gap_eV": 4.185, "highest_filled_state_shares": {"O": 0.96, "Si": 0.01, "Hf": 0.02, "Y": 0.01, "Tm": 0.01}, "lowest_empty_state_shares": {"O": 0.39, "Si": 0.0, "Hf": 0.6, "Y": 0.01, "Tm": 0.0}, "threshold_shift_V": 0.674, "largest_force_left_eV_per_angstrom": 0.095, "dopants": {"Tm": {"effective_coordination_number": 4.67, "oxygen_bond_angstrom": 2.17, "share_of_its_oxygens_on_Si": 0.5, "share_of_its_oxygens_on_Hf": 0.5}, "Y": {"effective_coordination_number": 5.6, "oxygen_bond_angstrom": 2.301, "share_of_its_oxygens_on_Si": 0.35, "share_of_its_oxygens_on_Hf": 0.65}}, "Si_O_Si_bridges": 42, "oxygens_on_one_Si": 12, "O_O_bonds": 0}, "structure_from_the_learned_potentials": {"cell_angstrom": [10.5, 10.5, 29.0], "elements": "O Si O Si O O O O O O Si O Si O O O O Si O Si O O O Si O O Si O O O O Si Si Si O O Si O Si O O O O O O O Si Si Si O Si O Si Si O Si O O O O Si O Si Si O O O O O O Si O O Hf O O Hf Hf Hf Hf O Hf O O Hf O Hf Hf Hf Hf O Hf O O O Hf O O Hf Hf O O O O O O O O O O O Hf Hf O O O O O Hf O Hf Hf O Hf Hf O O O Hf O O O O O O O Hf O O O O O O O Y Tm O O Tm O O Y O Tm Y Tm O O O O O O Y O", "tags": "01110011101001001010010001100110000011100011000111010000011110111111101121121222211212222111122112211222212212121121222121121112222112111112121111111111111111111111", "positions_angstrom": [[3.092, 1.121, 7.52], [0.559, 9.576, 10.343], [5.323, 5.994, 9.7], [7.012, 8.739, 11.044], [2.183, 6.984, 5.728], [3.866, 6.94, 7.769], [2.081, 2.034, 9.731], [10.127, 8.436, 9.593], [1.049, 9.109, 11.809], [9.058, 6.115, 8.438], [4.967, 0.113, 12.2], [5.565, 9.463, 7.361], [1.804, 0.98, 8.485], [0.022, 6.121, 10.558], [3.583, 2.873, 5.706], [0.832, 9.074, 6.367], [7.932, 1.82, 10.434], [8.568, 6.41, 6.927], [1.751, 10.048, 9.319], [7.041, 9.083, 7.923], [3.903, 4.361, 8.003], [10.106, 0.39, 10.43], [1.005, 6.893, 8.04], [4.42, 4.039, 6.488], [9.868, 6.897, 6.038], [5.593, 9.186, 11.729], [9.193, 7.722, 15.669], [9.535, 0.22, 5.359], [8.294, 2.97, 7.988], [2.322, 1.828, 12.54], [3.667, 3.57, 11.202], [8.001, 0.454, 5.892], [0.483, 0.132, 6.094], [3.167, 1.306, 5.914], [6.786, 10.088, 5.154], [8.024, 4.979, 6.305], [2.718, 4.893, 11.421], [9.939, 9.042, 14.922], [8.817, 0.746, 11.341], [7.524, 7.674, 7.169], [7.779, 2.079, 5.713], [0.487, 0.898, 7.54], [6.946, 9.019, 9.48], [9.792, 3.617, 10.061], [7.997, 10.326, 7.421], [5.934, 3.531, 6.695], [3.774, 6.914, 6.125], [8.281, 3.202, 9.622], [3.055, 2.074, 11.041], [4.222, 0.937, 10.984], [7.532, 3.424, 6.637], [6.01, 5.248, 12.274], [3.947, 5.738, 8.876], [5.308, 9.598, 5.764], [4.627, 8.132, 5.413], [0.841, 7.464, 6.516], [4.285, 0.281, 5.347], [5.922, 1.091, 13.03], [8.088, 9.79, 11.646], [9.302, 1.377, 12.735], [2.963, 1.059, 13.842], [4.343, 5.45, 5.66], [10.315, 6.892, 9.164], [6.462, 5.673, 10.796], [7.346, 4.46, 10.12], [3.712, 10.225, 13.239], [1.24, 4.197, 11.718], [2.774, 5.696, 9.999], [9.359, 4.616, 12.521], [1.712, 0.873, 5.282], [10.277, 4.665, 11.188], [8.41, 6.75, 14.693], [3.762, 3.072, 21.84], [3.247, 8.414, 17.099], [4.653, 5.084, 19.042], [8.962, 8.319, 23.794], [8.939, 0.066, 16.157], [10.259, 3.068, 23.422], [2.348, 8.32, 22.321], [5.011, 3.068, 23.424], [6.482, 10.068, 22.032], [8.427, 10.082, 19.694], [4.526, 8.258, 19.023], [9.011, 6.567, 21.836], [1.031, 9.824, 19.537], [8.962, 1.321, 23.794], [10.259, 6.567, 23.422], [10.26, 10.067, 23.423], [7.596, 1.318, 22.318], [0.936, 5.444, 17.114], [4.097, 10.377, 17.488], [3.414, 3.082, 19.533], [2.832, 1.078, 19.942], [9.011, 10.067, 21.837], [3.713, 8.321, 23.798], [4.79, 4.647, 17.017], [3.808, 1.894, 14.932], [3.712, 4.825, 23.798], [2.346, 4.821, 22.322], [3.418, 6.617, 19.73], [10.482, 5.207, 18.989], [0.903, 4.818, 23.844], [3.712, 1.321, 23.797], [8.962, 4.82, 23.795], [1.234, 6.57, 22.033], [0.077, 1.055, 20.119], [9.013, 3.068, 21.836], [6.156, 8.317, 23.842], [2.439, 4.789, 20.258], [6.484, 3.068, 22.033], [7.371, 1.235, 16.057], [5.01, 10.067, 23.423], [7.0, 3.145, 19.444], [7.638, 8.19, 20.171], [6.155, 1.318, 23.845], [1.492, 2.907, 18.512], [1.233, 3.068, 22.035], [1.234, 10.07, 22.034], [7.597, 4.818, 22.319], [7.692, 1.38, 20.284], [2.346, 1.32, 22.323], [9.058, 6.562, 19.648], [10.415, 7.021, 16.497], [7.596, 8.319, 22.319], [4.713, 10.489, 19.381], [4.853, 6.967, 16.657], [7.983, 6.398, 18.084], [3.762, 10.069, 21.839], [5.01, 6.567, 23.422], [6.483, 6.568, 22.032], [3.762, 6.571, 21.838], [7.718, 4.844, 20.255], [6.575, 10.055, 18.781], [0.904, 8.318, 23.846], [10.072, 8.497, 19.644], [8.077, 8.629, 16.488], [10.481, 3.007, 19.805], [8.91, 2.921, 18.671], [1.692, 9.789, 17.664], [0.904, 1.318, 23.846], [2.321, 6.896, 18.067], [6.155, 4.817, 23.844], [3.844, 2.95, 17.545], [2.742, 8.079, 15.179], [10.181, 2.888, 13.856], [1.304, 9.067, 13.86], [9.41, 0.016, 18.034], [2.814, 5.096, 16.155], [7.589, 5.21, 13.645], [10.399, 4.268, 15.929], [10.07, 1.673, 15.776], [6.539, 7.897, 17.945], [7.988, 3.37, 14.526], [6.052, 2.269, 14.726], [2.39, 1.386, 16.828], [8.624, 3.201, 16.572], [2.298, 8.39, 20.277], [7.278, 7.12, 11.147], [1.724, 0.486, 14.718], [3.011, 5.816, 12.682], [5.229, 2.021, 19.612], [6.592, 3.663, 17.53], [3.888, 6.178, 14.54], [5.469, 4.579, 15.087]]}, "structure_after_r2SCAN": {"cell_angstrom": [10.5, 10.5, 29.0], "elements": "O Si O Si O O O O O O Si O Si O O O O Si O Si O O O Si O O Si O O O O Si Si Si O O Si O Si O O O O O O O Si Si Si O Si O Si Si O Si O O O O Si O Si Si O O O O O O Si O O Hf O O Hf Hf Hf Hf O Hf O O Hf O Hf Hf Hf Hf O Hf O O O Hf O O Hf Hf O O O O O O O O O O O Hf Hf O O O O O Hf O Hf Hf O Hf Hf O O O Hf O O O O O O O Hf O O O O O O O Y Tm O O Tm O O Y O Tm Y Tm O O O O O O Y O", "tags": "01110011101001001010010001100110000011100011000111010000011110111111101121121222211212222111122112211222212212121121222121121112222112111112121111111111111111111111", "positions_angstrom": [[3.092, 1.121, 7.52], [0.615, 9.512, 10.224], [5.338, 5.962, 9.68], [7.123, 8.629, 10.996], [2.183, 6.984, 5.728], [3.866, 6.94, 7.769], [2.099, 2.013, 9.74], [10.102, 8.413, 9.531], [1.189, 8.947, 11.601], [9.058, 6.115, 8.438], [5.055, -0.023, 12.022], [5.565, 9.463, 7.361], [1.804, 0.98, 8.485], [0.044, 6.072, 10.538], [3.583, 2.873, 5.706], [0.832, 9.074, 6.367], [7.994, 1.737, 10.431], [8.568, 6.41, 6.927], [1.805, 10.008, 9.223], [7.041, 9.083, 7.923], [3.903, 4.361, 8.003], [10.174, 0.328, 10.355], [1.005, 6.893, 8.04], [4.42, 4.039, 6.488], [9.868, 6.897, 6.038], [5.66, 9.041, 11.575], [9.473, 7.339, 15.378], [9.535, 0.22, 5.359], [8.294, 2.97, 7.988], [2.333, 1.658, 12.487], [3.671, 3.538, 11.272], [8.001, 0.454, 5.892], [0.483, 0.132, 6.094], [3.167, 1.306, 5.914], [6.786, 10.088, 5.154], [8.024, 4.979, 6.305], [2.676, 4.846, 11.386], [10.208, 8.594, 14.54], [8.892, 0.628, 11.295], [7.524, 7.674, 7.169], [7.779, 2.079, 5.713], [0.487, 0.898, 7.54], [7.038, 8.987, 9.461], [9.807, 3.588, 9.928], [7.997, 10.326, 7.421], [5.934, 3.531, 6.695], [3.774, 6.914, 6.125], [8.278, 3.136, 9.625], [3.103, 2.021, 11.024], [4.316, 0.939, 10.894], [7.532, 3.424, 6.637], [5.895, 5.375, 12.294], [3.947, 5.738, 8.876], [5.308, 9.598, 5.764], [4.627, 8.132, 5.413], [0.841, 7.464, 6.516], [4.285, 0.281, 5.347], [6.044, 0.856, 12.906], [8.189, 9.664, 11.617], [9.419, 1.184, 12.688], [3.013, 0.719, 13.671], [4.343, 5.45, 5.66], [10.316, 6.867, 9.153], [6.455, 5.648, 10.795], [7.313, 4.348, 10.235], [3.77, 9.976, 12.939], [1.239, 4.066, 11.624], [2.77, 5.649, 9.978], [9.394, 4.408, 12.403], [1.712, 0.873, 5.282], [10.288, 4.585, 11.089], [8.6, 6.325, 14.523], [4.054, 2.565, 21.46], [3.548, 8.005, 16.807], [4.98, 4.618, 18.726], [9.254, 7.811, 23.414], [9.378, -0.301, 15.793], [10.551, 2.56, 23.043], [2.64, 7.812, 21.942], [5.303, 2.56, 23.044], [6.775, 9.56, 21.652], [8.708, 9.601, 19.296], [4.83, 7.779, 18.688], [9.303, 6.06, 21.457], [1.28, 9.315, 19.2], [9.254, 0.813, 23.414], [10.551, 6.06, 23.042], [10.552, 9.559, 23.043], [7.888, 0.81, 21.939], [1.244, 5.075, 16.746], [4.361, 9.929, 17.193], [3.645, 2.579, 19.184], [3.075, 0.579, 19.627], [9.303, 9.559, 21.457], [4.005, 7.813, 23.418], [4.995, 4.251, 16.698], [3.901, 1.498, 14.756], [4.005, 4.317, 23.418], [2.639, 4.314, 21.943], [3.728, 6.129, 19.371], [10.744, 4.737, 18.56], [1.195, 4.311, 23.465], [4.005, 0.814, 23.417], [9.254, 4.312, 23.415], [1.526, 6.062, 21.654], [0.299, 0.539, 19.819], [9.305, 2.561, 21.456], [6.448, 7.81, 23.462], [2.72, 4.314, 19.882], [6.776, 2.56, 21.654], [7.776, 0.778, 15.805], [5.302, 9.56, 23.044], [7.218, 2.646, 19.067], [7.917, 7.679, 19.78], [6.447, 0.81, 23.465], [1.712, 2.363, 18.234], [1.525, 2.561, 21.655], [1.526, 9.562, 21.654], [7.889, 4.31, 21.939], [7.936, 0.875, 19.92], [2.638, 0.812, 21.943], [9.308, 6.05, 19.256], [10.75, 6.665, 16.148], [7.888, 7.811, 21.939], [4.999, 9.992, 19.066], [5.175, 6.476, 16.333], [8.257, 5.89, 17.669], [4.054, 9.562, 21.459], [5.302, 6.06, 23.043], [6.775, 6.06, 21.652], [4.054, 6.063, 21.458], [7.993, 4.344, 19.876], [6.849, 9.576, 18.432], [1.196, 7.811, 23.466], [10.341, 7.979, 19.266], [8.428, 8.278, 16.234], [10.693, 2.464, 19.511], [9.135, 2.411, 18.37], [1.959, 9.286, 17.342], [1.196, 0.81, 23.467], [2.633, 6.425, 17.722], [6.447, 4.309, 23.465], [4.045, 2.533, 17.223], [3.191, 7.706, 14.892], [10.484, 2.707, 13.602], [1.651, 8.52, 13.553], [9.779, -0.435, 17.7], [3.108, 4.7, 15.79], [7.619, 4.838, 13.548], [10.687, 3.957, 15.53], [10.466, 1.379, 15.581], [6.84, 7.435, 17.564], [8.169, 3.006, 14.358], [6.284, 1.856, 14.712], [2.517, 0.935, 16.567], [8.963, 2.866, 16.31], [2.578, 7.895, 19.906], [7.38, 7.014, 11.067], [1.875, -0.043, 14.516], [2.828, 5.859, 12.613], [5.469, 1.525, 19.256], [6.803, 3.128, 17.148], [4.269, 5.827, 14.174], [5.717, 4.125, 14.786]]}, "notes_on_the_results": {"known_limit": "Where our DFT code holds a lanthanide's 4f shell in the core, it uses pslibrary's PAW files with an added f projector. That projector was set by agreement with VASP, so a repeat in VASP isn't wholly independent. "}, "run_times": ["melt and quench of 2 cells with the learned potential PET-MAD, 64 runs (164 atoms): 2,358 to 5,002 s each on 4 vCPUs (AMD EPYC, Intel Xeon).", "r²SCAN relaxation in our DFT code, 128 runs (164 atoms): 153 to 1,364 s each on 16 vCPUs (AMD EPYC, Intel Xeon).", "HSE06 single point in our DFT code, 4 runs (164 atoms): 832 to 1,126 s each on 16 vCPUs (AMD EPYC, Intel Xeon)."]}